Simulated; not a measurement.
{"formula": "LaAgOSe", "space_group": "P4/nmm", "property": "relaxed structure and formation energy", "method": {"name": "r²SCAN", "program": "dft", "known_error": "On compounds other than oxides and halides in our tests, it missed measured formation enthalpies by 0.06 eV per atom and volumes by 1.6% on average. Its competing phases and elements may have used any of our builds. Put on one zero, their energies agreed within 0.13 meV per atom in nine of ten, but about one magnetic run in fifty ended in another state."}, "notes": ["A learned potential took the relaxation's first steps, and DFT finished it. No distortion of lower symmetry was looked for, except any that an order of spins or orbitals brings, so the crystal may be unstable against one.", "The hull is built from a list of measured and predicted phases of these elements, in the same method. Most of those were relaxed by a learned potential and then loosely by DFT, which in a few left the potential's cell as it was.", "In our tests the cohesive energies of 22 transition metals missed by 0.4 eV per atom on average, and a compound carries its elements' errors in proportion.", "Our list of phases has no other structure of this formula, so none was compared.", "r²SCAN puts Cu's and Ag's filled d levels too high, so such a compound's gap is typically 0.6 to 1.1 eV too narrow, and can close."], "values": {"formation_energy_eV_per_atom": -2.221, "energy_above_hull_meV_per_atom": 0, "cohesive_energy_eV_per_atom": 5.26, "band_gap_eV": 1.67, "gap_is_direct": true, "least_direct_gap_eV": 1.67, "density_g_per_cm3": 7.07, "volume_Å3_per_atom": 20.07, "magnetic_order": "none", "dimensions_of_bonding": 3, "is_polar": false, "nearest_neighbours_Å": {"La–O": 2.39, "Ag–Se": 2.77}, "neighbours": {"Ag": "4 Se at 2.77 Å and 4 Ag at 2.92 Å [AgSe₄ tetrahedron, angles 96 to 116°]", "La": "4 O at 2.39 Å and 4 Se at 3.35 Å [1 more Se at 4.07 Å]", "O": "4 La at 2.39 Å", "Se": "4 Ag at 2.77 Å and 4 La at 3.35 Å"}, "shortest_distances_of_other_pairs_Å": {"La–La": 3.79}, "lowest_mixture_of_other_formulas": [{"formula": "La4O4Se3", "space_group": "Amm2", "share_of_atoms": 0.688, "formation_energy_eV_per_atom": -3.128, "structure_is_from": "the Materials Project"}, {"formula": "Ag2Se", "space_group": "P2_12_12_1", "share_of_atoms": 0.188, "formation_energy_eV_per_atom": -0.132, "structure_is_from": "the Materials Project"}, {"formula": "Ag", "share_of_atoms": 0.125}], "energy_above_that_mixture_meV_per_atom": -46}, "structure": {"origin_choice": 2, "cell": {"a": 4.129, "c": 9.42}, "sites": [["Ag", "2a", 0.75, 0.25, 0], ["La", "2c", 0.25, 0.25, 0.3718], ["O", "2b", 0.75, 0.25, 0.5], ["Se", "2c", 0.25, 0.25, 0.8036]], "relaxed_in": "r²SCAN", "before_relaxation": {"source": "a calculated one from the Open Quantum Materials Database", "space_group": "Pcca", "cell": {"a": 5.828, "b": 9.436, "c": 5.829}, "sites": [["Ag", "4d", 0.25, 0, 0.0237], ["La", "4c", 0, 0.3715, 0.25], ["O", "4e", 0.25, 0.5, 0.0003], ["Se", "4c", 0, 0.8007, 0.25]]}}, "notes_on_the_results": {"notes": ["The crystal's relaxation began in space group Pcca with 16 atoms in the primitive cell, and ended within 0.03 Å of the higher symmetry of space group P4/nmm.", "Through its 4 Se, Ag shares edges with 4 Ag and 4 La, and corners with 4 Ag (Ag–Se–Ag 96°) and 8 La. Through its 4 O and 4 Se, La shares faces with 4 La, edges with 4 Ag and 4 La, and corners with 8 Ag and 4 La.", "The formation energy is relative to fcc Ag, double hcp La, O₂ molecules and trigonal Se.", "The relaxed crystal is itself among the listed phases, one from OQMD.", "No moments survive from a start with parallel spins.", "The band gap is direct, at Γ."]}, "run_times": {"relaxation_and_ground_state": ["The learned potential PET-MAD, first guess at the structure, which DFT may not use (16 atoms): 16 s on 4 vCPUs (AMD EPYC).", "r²SCAN single point, 3 runs: from 9 s (8 atoms, 64 k-points, spin-polarised) to 17 s (16 atoms, 36 k-points, spin-polarised) on 4 vCPUs (AMD EPYC), summing to 37 s.", "r²SCAN relaxation, 3 runs: from 8 s (8 atoms, 64 k-points, 2 steps) to 24 s (16 atoms, 36 k-points, 5 steps) on 4 vCPUs (AMD EPYC), summing to 54 s.", "r²SCAN relaxation (16 atoms, 120 k-points, 2 steps): 10 s on 16 vCPUs (AMD EPYC).", "r²SCAN single point with band energies, 2 runs (8 atoms, 64 k-points): 7 s (bands at 3 k-points) and 12 s (bands at 58 k-points) on 4 vCPUs (AMD EPYC).", "Together these used 11 vCPU-minutes."]}}